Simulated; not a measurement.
{"formula": "RhSeF", "space_group": "C2/m", "property": "Bader charges", "method": {"name": "r²SCAN+rVV10, with Bader's analysis of the density", "program": "our DFT code", "known_error": "In our tests on over 100 crystals, our DFT code's and VASP's mean charges of an element differed by 0.01 e in the median, and by about 0.3 e at most, in perchlorates, where our DFT code's match a calculation with all the electrons."}, "notes": ["A Bader charge is not an oxidation state: in a salt it's usually smaller, and in an alloy it also counts how the atoms share the space.", "Our own script averages the atoms' charges, and gives any maximum of the density on a bond between two like atoms of a non-metal or metalloid to those atoms."], "caution": "The crystal's structure or ground state is in some doubt; see the notes after the results.", "values": {"mean_charges_e": {"Rh": 0.65, "Se": 0.06, "F": -0.71}, "mean_basin_volumes_Å3": {"Rh": 15.3, "Se": 22.2, "F": 12.6}}, "structure": {"cell": {"a": 11.767, "b": 3.403, "c": 6.071, "beta": 124.5}, "sites": [["Rh", "4i", 0.2513, 0, 0.2438], ["Se", "4i", 0.1229, 0, 0.4379], ["F", "4i", 0.3564, 0, 0.0433]], "relaxed_in": "r²SCAN+rVV10", "starting_structure": "a calculated one, made by putting other elements into a structure from the Materials Project or the Crystallography Open Database and relaxing it with the learned potential PET-OMat"}, "ground_state": {"method": "r²SCAN+rVV10", "program": "our DFT code", "energy_above_hull_meV_per_atom": 27, "magnetic_order": "none"}, "notes_on_the_results": {"notes": ["The remaining notes are on the crystal's structure and ground state.", "The crystal lies 27 meV per atom above another structure of this formula, one from OQMD in space group P3m1.", "In our tests on compounds of Rh, Ir, Pd, Pt or Au with oxygen or a halogen, so narrow a gap in r²SCAN+rVV10 was typically 45 to 65% narrower than HSE06's, which may itself be too wide."]}, "run_times": {"this_property": ["Our DFT code, r²SCAN+rVV10 single point with Bader charges (6 atoms, 384 k-points): 20 s on 4 vCPUs (AMD EPYC)."]}}